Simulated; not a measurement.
{"formula": "Ru2TiGe", "space_group": "Fm-3m", "property": "relaxed structure and ground state", "method": {"name": "MS2", "program": "VASP 6.6.1", "in_general": "The crystal is relaxed with density functional theory in VASP, a plane-wave PAW code, using MS2, a meta-GGA functional, with spin. DFT starts from a learned potential's guess (PET-MAD or PET-OMat) where that lies near the starting structure, and from the starting structure too where the guess goes far. A few collinear magnetic orders are tried wherever a moment survives, and the relaxation keeps the starting symmetry unless such an order lowers it. All this is at 0 K, for perfectly ordered crystals, without zero-point energy, spin–orbit coupling, a Hubbard U or long-range dispersion forces. VASP gives the energies, forces and stresses, and our own optimiser moves the atoms and the cell, with the stress corrected for the finite cutoff. In our tests, runs on one structure settled in states up to 0.17 eV per atom apart, and volumes were up to 8% too small."}, "structure": {"cell": {"a": 6.023}, "sites": [["Ru", "8c", 0.25, 0.25, 0.25], ["Ti", "4a", 0, 0, 0], ["Ge", "4b", 0.5, 0.5, 0.5]], "relaxed_in": "MS2", "starting_structure": "a calculated one from the Materials Cloud three-dimensional crystals database, as copied in the data set Massive Atomic Diversity", "before_relaxation": {"space_group": "Fm-3m", "cell": {"a": 6.007}, "sites": [["Ru", "8c", 0.25, 0.25, 0.25], ["Ti", "4a", 0, 0, 0], ["Ge", "4b", 0.5, 0.5, 0.5]]}}, "values": {"volume_Å3_per_atom": 13.66, "density_g_per_cm3": 9.81, "formation_energy_eV_per_atom": -0.819, "band_gap_eV": 0.22, "least_direct_gap_eV": 0.66, "magnetic_order": "none"}, "notes_on_the_results": {"notes": ["Relaxed Ru₂TiGe: space group Fm-3m, 4 atoms in the primitive cell, 13.66 Å³ per atom, 9.81 g/cm³", "Neighbours: Ru has 4 Ti at 2.61 Å, 4 Ge at 2.61 Å and 6 Ru at 3.01 Å. Ti has 8 Ru at 2.61 Å and 6 Ge at 3.01 Å. Ge has 8 Ru at 2.61 Å and 6 Ti at 3.01 Å.", "Formation energy: −0.819 eV per atom, from hcp Ru (space group P6_3/mmc), hcp Ti (space group P6_3/mmc) and Ge (space group Fd-3m).", "Magnetism: no moments survive from a start with parallel spins.", "Band gap (MS2): 0.22 eV, indirect, from Γ to X. The least direct gap is 0.66 eV, at Γ."]}, "run_times": {"this_calculation": ["VASP, MS2 single point, 3 runs (4 atoms): from 96 s (5×5×5 k-mesh, spin-polarised, light settings) to 2.6 min (8×8×8 k-mesh) on 4 vCPUs (AMD EPYC), summing to 6.1 min.", "The learned potential PET-OMat, finite-difference Hessian to precondition DFT's relaxation (4 atoms): 12 s on 4 vCPUs (AMD EPYC).", "VASP, MS2 relaxation (4 atoms, 6×6×6 k-mesh, 3 steps): 3.6 min on 4 vCPUs (AMD EPYC).", "VASP, MS2 single point with band energies (4 atoms, 7×7×7 k-mesh, bands at 90 k-points): 7.1 min on 4 vCPUs (AMD EPYC).", "Together these used 68 vCPU-minutes."]}}